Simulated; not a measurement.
{"formula": "FeCo2", "space_group": "P-3m1", "property": "optical response and colour of a metal", "method": {"name": "r²SCAN", "program": "dft", "known_error": "In our tests on 21 metals, its reflectance near 633 nm missed the measured one by 4 percentage points in the median, but by 19 to 28 in copper, TiN and AuAl₂, and in an earlier test by 38 in VN."}, "notes": ["The spectrum is that of independent particles, without local fields or spin–orbit coupling. The free electrons' damping isn't calculated, but taken as 0.1 eV. The transitions between bands are smeared by 0.1 eV, and their lifetimes, which would smooth peaks and dips, are left out.", "A reflectance is a flat surface's at normal incidence, and the colour is that of its mirror reflection in daylight. They and ε are means over polarisations. The film is free-standing and has that mean ε, and the sunlight is AM1.5G. The sphere is far smaller than the wavelength, and a value for a range is a mean over photon energy. The dip is the lowest clear local minimum from 390 to 750 nm, and its place is only rough.", "These are the figures of the magnetic order that is given, and can change much with that order. The plasma energy and colour can be far off if the moments are false.", "The lowest plasmon is taken as the first energy at which ε₁ rises through zero with an ε₂ under 2, or under 5 if that zero is sharp. The strongest peak of energy loss can lie far higher. Over 8 eV ε₁ often grazes zero, so the plasmon can be many eV wide, and another zero could have counted. Its energy hasn't been tested against measurement.", "The remaining notes are on the crystal's structure and ground state.", "r²SCAN puts the magnetic metals Cr, Fe and Co too low in energy beside many of their compounds, so one that has been made can seem unstable, most of all where that element is among its competing phases.", "r²SCAN can give a metal moments that are too large, or that the real one lacks, and can choose the wrong order."], "caution": "The crystal's structure or ground state is in some doubt; see the notes after the results.", "structure": {"cell": {"a": 3.992, "c": 4.891}, "sites": [["Fe", "2d", "1/3", "2/3", 0.1689], ["Co", "1a", 0, 0, 0], ["Co", "1b", 0, 0, 0.5], ["Co", "2d", "1/3", "2/3", 0.6682]], "relaxed_in": "r²SCAN", "starting_structure": "a calculated one from the Alexandria database"}, "values": {"unscreened_plasma_energy_of_free_electrons_eV": 7.45, "polarisation_of_plasmon_and_onset": "none, as they are those of the mean ε", "lowest_plasmon_eV": 8.78, "interband_onset_eV": null, "reflectance_percent": {"450 nm": 49, "550 nm": 52, "633 nm": 55, "650 nm": 55}, "permittivity_at_633_nm": {"ε1": -2.7, "ε2": 17}, "dip_in_reflectance": {"wavelength_nm": 480, "reflectance_percent": 47}, "interband_ε2": {"0.5 eV": 23, "0.75 eV": 12, "1 eV": 14, "1.25 eV": 9.6, "1.5 eV": 13, "2 eV": 17, "3 eV": 20, "5 eV": 4.6}, "plasmonic_quality_−ε1/ε2_at_633_nm": 0.16, "colour_CIELAB": {"L*": 77, "a*": 3, "b*": 2, "C*": 4}, "sunlight_absorbed_by_an_opaque_piece_percent": 34, "daylight_through_a_10_nm_film_percent": 27, "width_of_hyperbolic_range_eV": 0.0, "absorption_of_a_small_sphere_in_water_um2_per_um3": {"400 to 700 nm": 15, "700 to 1350 nm": 6.0}, "mean_interband_ε2_from_800_to_2500_nm": 13}, "ground_state": {"method": "r²SCAN", "program": "dft", "energy_above_hull_meV_per_atom": 22, "magnetic_order": "ferromagnetic"}, "notes_on_the_results": {"notes": ["The free electrons' plasma energy is 7.45 eV (7.4 across c and 7.5 along c). The mean ε₁ first rises through zero at 2.45 eV, but with an ε₂ of 15 that is too damped to count as a plasmon. The lowest zero that is sharp, or has little loss, is the plasmon at 8.78 eV.", "Up to 8 eV, the mean ε₂ of the transitions between bands has local peaks of 20 at 3.0 eV and 7.6 at 7.4 eV. It is already over 1 at 0.3 eV, the lowest energy that is looked at, so no onset is given. A clear window, in which it stays under 1 just above the plasmon, is looked for only where the plasmon lies under 5 eV.", "Between 0.5 and 5 eV, a small sphere of it in water absorbs with its most prominent peak at 2.48 eV, where its cross-section for each volume is 17 μm² per μm³ and ε is 1.1 + 14i for the polarisation that absorbs most. By 5 eV that cross-section has risen further, to 106. The sphere's plasmon needs ε₁ near −3.5 and a small ε₂.", "From 2.42 eV to 2.60 eV, ε₁ is negative for one polarisation and positive for another, and that is the widest of several such stretches. But to count as hyperbolic it has to be larger in size than ε₂ in both, and no such range is 0.05 eV wide. Within that stretch it comes nearest at 2.48 eV, where ε is 1.1 + 14i across c and −1.2 + 17i along c.", "The remaining notes are on the crystal's structure and ground state.", "Another structure of this formula, one from Alexandria in space group P4/mmm, lies 10 meV per atom below the crystal."]}, "run_times": {"this_property": ["r²SCAN single point with independent-particle optics (6 atoms, 1,470 k-points, 113 bands, k·p interpolation between the k-points, spin-polarised): 5.4 min on 4 vCPUs (AMD EPYC)."]}}